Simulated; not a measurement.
{"series": "A molecule breaks one of a surface atom's bonds (the etchant: H₂O; the proton's relay: H₂O; the surface: amorphous SiO₂ with 4.1 OH per nm²; the site: 2; the atom's end groups at first: (OH)₂; the kind of bond: one to the solid; the earlier steps' gas: H₂O)", "what_changes": "the number of earlier steps on that atom", "about": "These values are gathered from the members' own records, and the series may have further members that aren't given here. A pair of members is compared in the methods that have both. The methods disagree on it if two put it in opposite orders, each by more than any stated margin, and it's otherwise too close to tell if one is within that margin. Signs are counted likewise. A percentage is null where the mean size is within the margin. Agreement between methods doesn't show that they're right.", "quantities": [{"quantity": "the barrier from the lowest earlier minimum on the surface to the saddle, in eV", "methods_and_checks": ["Plane-wave PAW DFT on slabs in the DFT code, with no zero-point terms. A learned potential proposed the structures, r²SCAN+rVV10 converged them, and any other method is a single point on those. Where 17 saddles from the same search were set against experiments, mostly for small molecules on silicon and metals, r²SCAN+rVV10's energy from the gas was off by 0.38 eV on average (70% of their mean size), and too low in 16. Against seven measured activation energies of eliminations from silanes, halodisilanes and germanes in the gas, r²SCAN+rVV10 with zero-point terms was off by 0.18 eV on average (8%), and missed our mark on the changes between like reactions (0.28 eV off, or about 100% of their mean size). On those molecules ωB97M-V (7%) and CCSD(T) (5%) met our marks. The highest step of one atom's removal didn't predict the measured activation energies of eight whole etches of Si and SiO₂, and missed our mark. Three of those, all by halogens or their atoms, had a stage for which no path to a stable product was found, and the other five were off by 0.8 eV on average (about 80%). RPBE has no dispersion term, so can put a state that dispersion binds, as it does a large adsorbed molecule, far too high. The methods' agreement is therefore also counted without it. A value “on a cluster” is a hybrid's on the slab, corrected to the named method on a cluster that is cut from it, and so isn't independent of that hybrid's."], "members": [{"member": "0, (*O)₂Si(OH)₂, bond to *O (a back bond)", "note": "Its own record lists a doubt. It counts from an adsorbed form off the path, in which one gas lies 5.0 Å from the nearest of the surface's reacting atoms, and 0.93 eV of it in r²SCAN+rVV10 is only the rise from there to the path's start.", "r²SCAN+rVV10": 1.18, "CCSD(T) on a cluster": 1.37, "HSE06-D3(BJ)": 1.34, "rev-vdW-DF2": 1.25, "RPBE": 1.61, "ωB97M-V": 1.29}, {"member": "1, (*O)Si(OH)₃, bond to *O (a back bond)", "note": "Its own record lists a doubt.", "r²SCAN+rVV10": 1.74, "CCSD(T) on a cluster": 1.92, "HSE06-D3(BJ)": 1.91, "rev-vdW-DF2": 1.76, "RPBE": 2.13, "ωB97M-V": 1.82}], "agreement": {"margin": 0.03, "all methods but CCSD(T) on a cluster and RPBE": {"on_each_member's_sign": {"agree": 2, "disagree": 0}, "on_each_pair's_order": {"agree": 1, "disagree": 0}}, "all methods": {"on_each_member's_sign": {"agree": 2, "disagree": 0}, "on_each_pair's_order": {"agree": 1, "disagree": 0}}, "HSE06-D3(BJ) against r²SCAN+rVV10": {"on_each_member's_sign": {"agree": 2, "disagree": 0}, "on_each_pair's_order": {"agree": 1, "disagree": 0}, "mean_difference": 0.165, "mean_absolute_difference_as_percent_of_the_mean_size": 11.3, "mean_absolute_difference_in_changes_between_members_as_percent_of_their_mean_size": 1.8}, "rev-vdW-DF2 against r²SCAN+rVV10": {"on_each_member's_sign": {"agree": 2, "disagree": 0}, "on_each_pair's_order": {"agree": 1, "disagree": 0}, "mean_difference": 0.045, "mean_absolute_difference_as_percent_of_the_mean_size": 3.1, "mean_absolute_difference_in_changes_between_members_as_percent_of_their_mean_size": 8.9}, "ωB97M-V against r²SCAN+rVV10": {"on_each_member's_sign": {"agree": 2, "disagree": 0}, "on_each_pair's_order": {"agree": 1, "disagree": 0}, "mean_difference": 0.095, "mean_absolute_difference_as_percent_of_the_mean_size": 6.5, "mean_absolute_difference_in_changes_between_members_as_percent_of_their_mean_size": 5.4}, "CCSD(T) on a cluster against r²SCAN+rVV10": {"on_each_member's_sign": {"agree": 2, "disagree": 0}, "on_each_pair's_order": {"agree": 1, "disagree": 0}, "mean_difference": 0.185, "mean_absolute_difference_as_percent_of_the_mean_size": 12.7, "mean_absolute_difference_in_changes_between_members_as_percent_of_their_mean_size": 1.8}, "RPBE against r²SCAN+rVV10": {"on_each_member's_sign": {"agree": 2, "disagree": 0}, "on_each_pair's_order": {"agree": 1, "disagree": 0}, "mean_difference": 0.41, "mean_absolute_difference_as_percent_of_the_mean_size": 28.1, "mean_absolute_difference_in_changes_between_members_as_percent_of_their_mean_size": 7.1}}}, {"quantity": "the largest rise on the whole way from the reactants to the products, any desorption included, in eV", "methods_and_checks": ["Plane-wave PAW DFT on slabs in the DFT code, with no zero-point terms. A learned potential proposed the structures, r²SCAN+rVV10 converged them, and any other method is a single point on those. Where 17 saddles from the same search were set against experiments, mostly for small molecules on silicon and metals, r²SCAN+rVV10's energy from the gas was off by 0.38 eV on average (70% of their mean size), and too low in 16. Against seven measured activation energies of eliminations from silanes, halodisilanes and germanes in the gas, r²SCAN+rVV10 with zero-point terms was off by 0.18 eV on average (8%), and missed our mark on the changes between like reactions (0.28 eV off, or about 100% of their mean size). On those molecules ωB97M-V (7%) and CCSD(T) (5%) met our marks. The highest step of one atom's removal didn't predict the measured activation energies of eight whole etches of Si and SiO₂, and missed our mark. Three of those, all by halogens or their atoms, had a stage for which no path to a stable product was found, and the other five were off by 0.8 eV on average (about 80%). RPBE has no dispersion term, so can put a state that dispersion binds, as it does a large adsorbed molecule, far too high. The methods' agreement is therefore also counted without it. A value “on a cluster” is a hybrid's on the slab, corrected to the named method on a cluster that is cut from it, and so isn't independent of that hybrid's."], "members": [{"member": "0, (*O)₂Si(OH)₂, bond to *O (a back bond)", "note": "Its own record lists a doubt. It counts from an adsorbed form off the path, in which one gas lies 5.0 Å from the nearest of the surface's reacting atoms, and 0.93 eV of it in r²SCAN+rVV10 is only the rise from there to the path's start.", "r²SCAN+rVV10": 1.18, "CCSD(T) on a cluster": 1.37, "HSE06-D3(BJ)": 1.34, "rev-vdW-DF2": 1.25, "RPBE": 1.61, "ωB97M-V": 1.29}, {"member": "1, (*O)Si(OH)₃, bond to *O (a back bond)", "note": "Its own record lists a doubt. It includes the relay's own desorption.", "r²SCAN+rVV10": 2.2, "CCSD(T) on a cluster": 2.03, "HSE06-D3(BJ)": 2.15, "rev-vdW-DF2": 1.96, "RPBE": 2.13, "ωB97M-V": 2.03}], "agreement": {"margin": 0.03, "all methods but CCSD(T) on a cluster and RPBE": {"on_each_member's_sign": {"agree": 2, "disagree": 0}, "on_each_pair's_order": {"agree": 1, "disagree": 0}}, "all methods": {"on_each_member's_sign": {"agree": 2, "disagree": 0}, "on_each_pair's_order": {"agree": 1, "disagree": 0}}, "HSE06-D3(BJ) against r²SCAN+rVV10": {"on_each_member's_sign": {"agree": 2, "disagree": 0}, "on_each_pair's_order": {"agree": 1, "disagree": 0}, "mean_difference": 0.055, "mean_absolute_difference_as_percent_of_the_mean_size": 6.2, "mean_absolute_difference_in_changes_between_members_as_percent_of_their_mean_size": 20.6}, "rev-vdW-DF2 against r²SCAN+rVV10": {"on_each_member's_sign": {"agree": 2, "disagree": 0}, "on_each_pair's_order": {"agree": 1, "disagree": 0}, "mean_difference": -0.085, "mean_absolute_difference_as_percent_of_the_mean_size": 9.2, "mean_absolute_difference_in_changes_between_members_as_percent_of_their_mean_size": 30.4}, "ωB97M-V against r²SCAN+rVV10": {"on_each_member's_sign": {"agree": 2, "disagree": 0}, "on_each_pair's_order": {"agree": 1, "disagree": 0}, "mean_difference": -0.03, "mean_absolute_difference_as_percent_of_the_mean_size": 8.3, "mean_absolute_difference_in_changes_between_members_as_percent_of_their_mean_size": 27.5}, "CCSD(T) on a cluster against r²SCAN+rVV10": {"on_each_member's_sign": {"agree": 2, "disagree": 0}, "on_each_pair's_order": {"agree": 1, "disagree": 0}, "mean_difference": 0.01, "mean_absolute_difference_as_percent_of_the_mean_size": 10.7, "mean_absolute_difference_in_changes_between_members_as_percent_of_their_mean_size": 35.3}, "RPBE against r²SCAN+rVV10": {"on_each_member's_sign": {"agree": 2, "disagree": 0}, "on_each_pair's_order": {"agree": 1, "disagree": 0}, "mean_difference": 0.18, "mean_absolute_difference_as_percent_of_the_mean_size": 14.8, "mean_absolute_difference_in_changes_between_members_as_percent_of_their_mean_size": 49.0}}}, {"quantity": "the saddle's energy from the gas, in eV", "methods_and_checks": ["Plane-wave PAW DFT on slabs in the DFT code, with no zero-point terms. A learned potential proposed the structures, r²SCAN+rVV10 converged them, and any other method is a single point on those. Where 17 saddles from the same search were set against experiments, mostly for small molecules on silicon and metals, r²SCAN+rVV10's energy from the gas was off by 0.38 eV on average (70% of their mean size), and too low in 16. Against seven measured activation energies of eliminations from silanes, halodisilanes and germanes in the gas, r²SCAN+rVV10 with zero-point terms was off by 0.18 eV on average (8%), and missed our mark on the changes between like reactions (0.28 eV off, or about 100% of their mean size). On those molecules ωB97M-V (7%) and CCSD(T) (5%) met our marks. The highest step of one atom's removal didn't predict the measured activation energies of eight whole etches of Si and SiO₂, and missed our mark. Three of those, all by halogens or their atoms, had a stage for which no path to a stable product was found, and the other five were off by 0.8 eV on average (about 80%). RPBE has no dispersion term, so can put a state that dispersion binds, as it does a large adsorbed molecule, far too high. The methods' agreement is therefore also counted without it. A value “on a cluster” is a hybrid's on the slab, corrected to the named method on a cluster that is cut from it, and so isn't independent of that hybrid's."], "members": [{"member": "0, (*O)₂Si(OH)₂, bond to *O (a back bond)", "note": "Its own record lists a doubt.", "r²SCAN+rVV10": -0.23, "CCSD(T) on a cluster": 0.09, "HSE06-D3(BJ)": -0.02, "rev-vdW-DF2": -0.08, "RPBE": 0.92, "ωB97M-V": -0.01}, {"member": "1, (*O)Si(OH)₃, bond to *O (a back bond)", "note": "Its own record lists a doubt.", "r²SCAN+rVV10": 0.35, "CCSD(T) on a cluster": 0.68, "HSE06-D3(BJ)": 0.6, "rev-vdW-DF2": 0.49, "RPBE": 1.76, "ωB97M-V": 0.56}], "agreement": {"margin": 0.03, "all methods but CCSD(T) on a cluster and RPBE": {"on_each_member's_sign": {"agree": 1, "disagree": 0, "too_close_to_tell": 1}, "on_each_pair's_order": {"agree": 1, "disagree": 0}}, "all methods": {"on_each_member's_sign": {"agree": 1, "disagree": 1}, "on_each_pair's_order": {"agree": 1, "disagree": 0}}, "HSE06-D3(BJ) against r²SCAN+rVV10": {"on_each_member's_sign": {"agree": 1, "disagree": 0, "too_close_to_tell": 1}, "on_each_pair's_order": {"agree": 1, "disagree": 0}, "mean_difference": 0.23, "mean_absolute_difference_as_percent_of_the_mean_size": 79.3, "mean_absolute_difference_in_changes_between_members_as_percent_of_their_mean_size": 6.9}, "rev-vdW-DF2 against r²SCAN+rVV10": {"on_each_member's_sign": {"agree": 2, "disagree": 0}, "on_each_pair's_order": {"agree": 1, "disagree": 0}, "mean_difference": 0.145, "mean_absolute_difference_as_percent_of_the_mean_size": 50.0, "mean_absolute_difference_in_changes_between_members_as_percent_of_their_mean_size": 1.7}, "ωB97M-V against r²SCAN+rVV10": {"on_each_member's_sign": {"agree": 1, "disagree": 0, "too_close_to_tell": 1}, "on_each_pair's_order": {"agree": 1, "disagree": 0}, "mean_difference": 0.215, "mean_absolute_difference_as_percent_of_the_mean_size": 74.1, "mean_absolute_difference_in_changes_between_members_as_percent_of_their_mean_size": 1.7}, "CCSD(T) on a cluster against r²SCAN+rVV10": {"on_each_member's_sign": {"agree": 1, "disagree": 1}, "on_each_pair's_order": {"agree": 1, "disagree": 0}, "mean_difference": 0.325, "mean_absolute_difference_as_percent_of_the_mean_size": 112.1, "mean_absolute_difference_in_changes_between_members_as_percent_of_their_mean_size": 1.7}, "RPBE against r²SCAN+rVV10": {"on_each_member's_sign": {"agree": 1, "disagree": 1}, "on_each_pair's_order": {"agree": 1, "disagree": 0}, "mean_difference": 1.28, "mean_absolute_difference_as_percent_of_the_mean_size": 441.4, "mean_absolute_difference_in_changes_between_members_as_percent_of_their_mean_size": 44.8}}}, {"quantity": "the adsorption energy, in eV", "methods_and_checks": ["Plane-wave PAW DFT on slabs in the DFT code, with no zero-point terms. A learned potential proposed the structures, r²SCAN+rVV10 converged them, and any other method is a single point on those. Where 17 saddles from the same search were set against experiments, mostly for small molecules on silicon and metals, r²SCAN+rVV10's energy from the gas was off by 0.38 eV on average (70% of their mean size), and too low in 16. Against seven measured activation energies of eliminations from silanes, halodisilanes and germanes in the gas, r²SCAN+rVV10 with zero-point terms was off by 0.18 eV on average (8%), and missed our mark on the changes between like reactions (0.28 eV off, or about 100% of their mean size). On those molecules ωB97M-V (7%) and CCSD(T) (5%) met our marks. The highest step of one atom's removal didn't predict the measured activation energies of eight whole etches of Si and SiO₂, and missed our mark. Three of those, all by halogens or their atoms, had a stage for which no path to a stable product was found, and the other five were off by 0.8 eV on average (about 80%). RPBE has no dispersion term, so can put a state that dispersion binds, as it does a large adsorbed molecule, far too high. The methods' agreement is therefore also counted without it. A value “on a cluster” is a hybrid's on the slab, corrected to the named method on a cluster that is cut from it, and so isn't independent of that hybrid's."], "members": [{"member": "0, (*O)₂Si(OH)₂, bond to *O (a back bond)", "note": "Its own record lists a doubt.", "r²SCAN+rVV10": -1.41, "CCSD(T) on a cluster": -1.28, "HSE06-D3(BJ)": -1.36, "rev-vdW-DF2": -1.33, "RPBE": -0.69, "ωB97M-V": -1.29}, {"member": "1, (*O)Si(OH)₃, bond to *O (a back bond)", "note": "Its own record lists a doubt.", "r²SCAN+rVV10": -1.38, "CCSD(T) on a cluster": -1.24, "HSE06-D3(BJ)": -1.31, "rev-vdW-DF2": -1.28, "RPBE": -0.38, "ωB97M-V": -1.26}], "agreement": {"margin": 0.03, "all methods but CCSD(T) on a cluster and RPBE": {"on_each_member's_sign": {"agree": 2, "disagree": 0}, "on_each_pair's_order": {"agree": 0, "disagree": 0, "too_close_to_tell": 1}}, "all methods": {"on_each_member's_sign": {"agree": 2, "disagree": 0}, "on_each_pair's_order": {"agree": 0, "disagree": 0, "too_close_to_tell": 1}}, "HSE06-D3(BJ) against r²SCAN+rVV10": {"on_each_member's_sign": {"agree": 2, "disagree": 0}, "on_each_pair's_order": {"agree": 0, "disagree": 0, "too_close_to_tell": 1}, "mean_difference": 0.06, "mean_absolute_difference_as_percent_of_the_mean_size": 4.3, "mean_absolute_difference_in_changes_between_members_as_percent_of_their_mean_size": 66.7}, "rev-vdW-DF2 against r²SCAN+rVV10": {"on_each_member's_sign": {"agree": 2, "disagree": 0}, "on_each_pair's_order": {"agree": 0, "disagree": 0, "too_close_to_tell": 1}, "mean_difference": 0.09, "mean_absolute_difference_as_percent_of_the_mean_size": 6.5, "mean_absolute_difference_in_changes_between_members_as_percent_of_their_mean_size": 66.7}, "ωB97M-V against r²SCAN+rVV10": {"on_each_member's_sign": {"agree": 2, "disagree": 0}, "on_each_pair's_order": {"agree": 0, "disagree": 0, "too_close_to_tell": 1}, "mean_difference": 0.12, "mean_absolute_difference_as_percent_of_the_mean_size": 8.6, "mean_absolute_difference_in_changes_between_members_as_percent_of_their_mean_size": 0.0}, "CCSD(T) on a cluster against r²SCAN+rVV10": {"on_each_member's_sign": {"agree": 2, "disagree": 0}, "on_each_pair's_order": {"agree": 0, "disagree": 0, "too_close_to_tell": 1}, "mean_difference": 0.135, "mean_absolute_difference_as_percent_of_the_mean_size": 9.7, "mean_absolute_difference_in_changes_between_members_as_percent_of_their_mean_size": 33.3}, "RPBE against r²SCAN+rVV10": {"on_each_member's_sign": {"agree": 2, "disagree": 0}, "on_each_pair's_order": {"agree": 0, "disagree": 0, "too_close_to_tell": 1}, "mean_difference": 0.86, "mean_absolute_difference_as_percent_of_the_mean_size": 61.6, "mean_absolute_difference_in_changes_between_members_as_percent_of_their_mean_size": 933.3}}}, {"quantity": "the reaction energy, in eV", "methods_and_checks": ["Plane-wave PAW DFT on slabs in the DFT code, with no zero-point terms. A learned potential proposed the structures, r²SCAN+rVV10 converged them, and any other method is a single point on those. Where 17 saddles from the same search were set against experiments, mostly for small molecules on silicon and metals, r²SCAN+rVV10's energy from the gas was off by 0.38 eV on average (70% of their mean size), and too low in 16. Against seven measured activation energies of eliminations from silanes, halodisilanes and germanes in the gas, r²SCAN+rVV10 with zero-point terms was off by 0.18 eV on average (8%), and missed our mark on the changes between like reactions (0.28 eV off, or about 100% of their mean size). On those molecules ωB97M-V (7%) and CCSD(T) (5%) met our marks. The highest step of one atom's removal didn't predict the measured activation energies of eight whole etches of Si and SiO₂, and missed our mark. Three of those, all by halogens or their atoms, had a stage for which no path to a stable product was found, and the other five were off by 0.8 eV on average (about 80%). RPBE has no dispersion term, so can put a state that dispersion binds, as it does a large adsorbed molecule, far too high. The methods' agreement is therefore also counted without it. A value “on a cluster” is a hybrid's on the slab, corrected to the named method on a cluster that is cut from it, and so isn't independent of that hybrid's."], "members": [{"member": "0, (*O)₂Si(OH)₂, bond to *O (a back bond)", "note": "Its own record lists a doubt. It's to the lowest product found, which is at another bond or site than the path. The path's own is -0.20 eV in r²SCAN+rVV10.", "r²SCAN+rVV10": -0.47, "CCSD(T) on a cluster": -0.42, "HSE06-D3(BJ)": -0.42, "rev-vdW-DF2": -0.49, "RPBE": -0.41, "ωB97M-V": -0.44}, {"member": "1, (*O)Si(OH)₃, bond to *O (a back bond)", "note": "Its own record lists a doubt. It's to the lowest product found. The path's own is +0.82 eV in r²SCAN+rVV10.", "r²SCAN+rVV10": 0.75, "CCSD(T) on a cluster": 0.72, "HSE06-D3(BJ)": 0.77, "rev-vdW-DF2": 0.61, "RPBE": -0.26, "ωB97M-V": 0.71}], "agreement": {"margin": 0.03, "all methods but CCSD(T) on a cluster and RPBE": {"on_each_member's_sign": {"agree": 2, "disagree": 0}, "on_each_pair's_order": {"agree": 1, "disagree": 0}}, "all methods": {"on_each_member's_sign": {"agree": 1, "disagree": 1}, "on_each_pair's_order": {"agree": 1, "disagree": 0}}, "HSE06-D3(BJ) against r²SCAN+rVV10": {"on_each_member's_sign": {"agree": 2, "disagree": 0}, "on_each_pair's_order": {"agree": 1, "disagree": 0}, "mean_difference": 0.035, "mean_absolute_difference_as_percent_of_the_mean_size": 5.7, "mean_absolute_difference_in_changes_between_members_as_percent_of_their_mean_size": 2.5}, "rev-vdW-DF2 against r²SCAN+rVV10": {"on_each_member's_sign": {"agree": 2, "disagree": 0}, "on_each_pair's_order": {"agree": 1, "disagree": 0}, "mean_difference": -0.08, "mean_absolute_difference_as_percent_of_the_mean_size": 13.1, "mean_absolute_difference_in_changes_between_members_as_percent_of_their_mean_size": 9.8}, "ωB97M-V against r²SCAN+rVV10": {"on_each_member's_sign": {"agree": 2, "disagree": 0}, "on_each_pair's_order": {"agree": 1, "disagree": 0}, "mean_difference": -0.005, "mean_absolute_difference_as_percent_of_the_mean_size": 5.7, "mean_absolute_difference_in_changes_between_members_as_percent_of_their_mean_size": 5.7}, "CCSD(T) on a cluster against r²SCAN+rVV10": {"on_each_member's_sign": {"agree": 2, "disagree": 0}, "on_each_pair's_order": {"agree": 1, "disagree": 0}, "mean_difference": 0.01, "mean_absolute_difference_as_percent_of_the_mean_size": 6.6, "mean_absolute_difference_in_changes_between_members_as_percent_of_their_mean_size": 6.6}, "RPBE against r²SCAN+rVV10": {"on_each_member's_sign": {"agree": 1, "disagree": 1}, "on_each_pair's_order": {"agree": 1, "disagree": 0}, "mean_difference": -0.475, "mean_absolute_difference_as_percent_of_the_mean_size": 87.7, "mean_absolute_difference_in_changes_between_members_as_percent_of_their_mean_size": 87.7}}}]}